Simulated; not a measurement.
{"formula": "Ca3Cr2Si3O12", "space_group": "Ia-3d", "property": "the thermal expansion, the Grüneisen parameter, and the volume and bulk modulus when warm", "method": {"name": "quasi-harmonic phonons, starting from the crystal as relaxed in r²SCAN+U (U = 1 eV on Cr)", "program": "The DFT code; the learned potential PET-OMat", "settings": {"functional": "r2SCAN+U", "axes": false}, "run_in": "r²SCAN+U", "by_quantity": ["bulk modulus: r²SCAN+U, Reuss's bound at 300 K", "Grüneisen parameter, linear thermal expansion: r²SCAN+U, quasi-harmonic to first order, at 300 K", "heat capacity: r²SCAN+U, quasi-harmonic to first order, at constant pressure, with the electrons' part, if any, at 300 K", "mean linear thermal expansion: r²SCAN+U, quasi-harmonic to first order"], "in_general": "Phonons at a few wavevectors are calculated with the crystal pulled and pushed, after relaxing it in the chosen functional. Grüneisen's relation gives the expansion, at the volume of 0 K. Further anharmonicity and magnetic disorder are left out. For 50 simple crystals at 300 K, PBEsol and r²SCAN were typically 5–10% off measurement, and one time in ten a quarter off (Adachi, 2009; Corruccini and Gniewek, 1961; others). The DFT code gives the forces and stresses. Our own scripts take the compliance and the phonons by finite differences, and sum over the modes. Learned potentials, on structures that they relaxed, usually guide the choice of wavevectors and swelling.", "caveats": ["Learned potentials only chose its wavevectors and screened its stability.", "This first-order formula was chosen here over the full quasi-harmonic one because it matched measured expansions better, and this crystal may have been among those compared."]}, "structure": {"cell": {"a": 12.008}, "sites": [["Ca", "24c", 0.125, 0, 0.25], ["Cr", "16a", 0, 0, 0], ["Si", "24d", 0.375, 0, 0.25], ["O", "96h", 0.0392, 0.0479, 0.6545]], "relaxed_in": "r²SCAN+U (U = 1 eV on Cr)", "starting_structure": "a measured one from the Crystallography Open Database"}, "values": {"mean_linear_thermal_expansion_at_300_K_by_r²SCAN+U_in_10⁻⁶/K": 6.8, "mean_linear_thermal_expansion_from_300_to_1000_K_by_r²SCAN+U_in_10⁻⁶/K": 8.4, "mean_Grüneisen_parameter_at_300_K_by_r²SCAN+U": 1.23, "thermal_pressure_coefficient_at_300_K_by_r²SCAN+U_in_MPa/K": 3.18, "Reuss_bulk_modulus_at_300_K_by_r²SCAN+U_in_GPa": "154.5 (and 161.2 at 0 K without vibrations)", "heat_capacity_at_constant_pressure_at_300_K_by_r²SCAN+U_in_J/(K·mol_of_atoms)": 17.1, "volume_at_300_K_with_vibrations_by_r²SCAN+U_in_Å³_per_atom": "10.94 (and 10.82 without them)", "mean_linear_thermal_expansion_at_300_K_in_the_full_quasi-harmonic_approximation_by_r²SCAN+U_in_10⁻⁶/K": 7.0, "share_of_the_positive_part_of_the_expansion_at_300_K_that_modes_with_a_negative_Grüneisen_parameter_cancel_by_r²SCAN+U_in_%": 0}, "notes_on_the_results": {"notes": ["Thermal expansion, quasi-harmonic to first order, in the DFT code with r²SCAN+U. The phonons are frozen waves at one special wavevector, in a supercell of 160 atoms, with the crystal pulled and pushed by up to 0.8%. The wavevectors were chosen by the learned potential PET-OMat, which gives 8.4 × 10⁻⁶/K for the mean coefficient, on a structure that the potential relaxed and DFT didn't. In our tests on smaller cells such a set typically missed a denser one's mean coefficient by 1%, and one time in ten by 4%.", "At 300 K the mean linear coefficient is 6.8 × 10⁻⁶/K. The mean coefficient is 2.3 at 100 K, 5.2 at 200 K, 7.6 at 400 K, 8.1 at 500 K, 8.7 at 700 K, 9.0 at 1000 K and 9.1 at 1300 K, and averages 8.4 from 300 to 1000 K. The modes and the stiffness are kept as at 0 K, so a real crystal's coefficient usually rises further when hot.", "At 300 K the coefficient is the mean Grüneisen parameter, 1.23, times the heat capacity, 2.59 J/(K cm³), over three times the bulk modulus, 156.4 GPa by Reuss's bound, all at the volume that zero-point motion gives at 0 K. The first two multiply to the thermal pressure coefficient, by which the pressure rises at fixed volume: 3.18 MPa/K. The full quasi-harmonic approximation, which lets the crystal soften as it swells and here, as a simplification, takes each frequency as a straight line in the strain, gives 7.0 × 10⁻⁶/K, and in insulators tends to overshoot.", "The lowest third of the modes, at 220 cm⁻¹ on average and with 37% of their kinetic energy on Ca, have a Grüneisen parameter of 1.47, and add 3.6 × 10⁻⁶/K to the mean coefficient. For the middle third (396 cm⁻¹, 72% on O) those are 1.15 and 2.3, and for the highest (747 cm⁻¹, 72% on O) 0.81 and 0.9. In our test, a finer set of wavevectors typically moved such a parameter by under 0.1, but by up to 0.4, and a frequency by up to 6%. No mode at these wavevectors has a negative Grüneisen parameter.", "Zero-point motion changes the static crystal's volume by +0.81%, and warming to 300 K by a further +0.32%, which makes 10.94 Å³ per atom. That takes the bulk modulus from the static crystal's 161.2 GPa to 154.5. The heat capacity at 300 K is 17.0 J/(K·mol of atoms) at constant volume, and 17.1 at constant pressure.", "The calculated modes' frequencies follow, in cm⁻¹ at the volume of 0 K, with each one's Grüneisen parameter under an even pressure in brackets. At H: 6 × 116 (0.61), 2 × 122 (1.49), 4 × 132 (1.23), 4 × 169 (2.58), 6 × 171 (2.68), 4 × 197 (1.79), 6 × 202 (1.25), 2 × 203 (2.59), 6 × 213 (1.51), 6 × 223 (0.92), 6 × 240 (1.14), 2 × 254 (1.55), 2 × 265 (1.07), 4 × 275 (1.59), 6 × 275 (1.61), 6 × 289 (1.22), 2 × 303 (1.15), 6 × 305 (1.26), 4 × 323 (1.67), 6 × 329 (1.23), 6 × 342 (1.35), 4 × 346 (0.69), 6 × 352 (1.38), 6 × 367 (1.27), 2 × 377 (1.08), 6 × 380 (1.26), 4 × 397 (1.37), 6 × 406 (1.13), 2 × 408 (1.08), 6 × 420 (1.06), 6 × 429 (1.17), 6 × 464 (0.87), 4 × 486 (0.80), 2 × 499 (0.70), 6 × 499 (0.76), 6 × 521 (0.60), 6 × 555 (0.93), 4 × 564 (0.71), 2 × 570 (0.89), 6 × 584 (0.57), 6 × 617 (0.67), 4 × 815 (1.04), 6 × 822 (0.99), 4 × 839 (1.02), 2 × 841 (1.01), 6 × 841 (0.88), 6 × 851 (0.95), 6 × 861 (0.88), 6 × 895 (0.93), 2 × 949 (0.83), 6 × 975 (0.81).", "In DFT the crystal is stable at the wavevectors that were calculated, near the volume that zero-point motion gives it, and hasn't been tested elsewhere. It is stable throughout the zone in the learned potential PET-OMat, on a structure that the potential relaxed and DFT didn't. Left out are defects, melting and other changes of phase, and any anharmonicity beyond the modes' shift with strain. The spins keep their order at 0 K, so what its loss does to the volume, which makes Invar and other magnets shrink, is left out too."], "on_the_method": {"caveats": ["The wavevectors were chosen by the learned potential PET-OMat, which gives 8.4 × 10⁻⁶/K for the mean coefficient, on a structure that the potential relaxed and DFT didn't. In our tests on smaller cells such a set typically missed a denser one's mean coefficient by 1%, and one time in ten by 4%.", "For the middle third (396 cm⁻¹, 72% on O) those are 1.15 and 2.3, and for the highest (747 cm⁻¹, 72% on O) 0.81 and 0.9. In our test, a finer set of wavevectors typically moved such a parameter by under 0.1, but by up to 0.4, and a frequency by up to 6%."]}}, "run_times": {"this_calculation": ["The learned potential PET-OMat, relaxation, and quasi-harmonic phonons in supercells (80-atom unit cell): 2.9 min on 16 vCPUs (AMD EPYC).", "r²SCAN+U single point, 24 runs (spin-polarised): from 17 s (80 atoms, 3×3×3 k-mesh) to 3.0 min (160 atoms, 8 k-points) on 16 vCPUs (AMD EPYC), summing to 32 min.", "Together these used 9.4 vCPU-hours."]}}